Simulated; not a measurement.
{"formula": "ZrPtGe", "space_group": "F-43m", "property": "Raman spectrum", "method": {"name": "harmonic modes at Γ, from force constants, Born charges and Raman tensors by perturbation theory in r²SCAN, with Placzek's formula for a powder's areas at 532 nm and 300 K, off resonance", "program": "The DFT code, with our own scripts for the modes, their symmetries and their areas", "known_error": "In our tests on 40 insulators, half of 110 measured Raman lines were met within 1.4%, and nine in ten within 7%; the line of largest area was the one that is measured strongest in 8 of 10 crystals (whose spectra we took from memory), and no efficiency was set against a measured one."}, "notes": ["Strongest means of largest area. Widths aren't calculated, and a narrow line may stand taller.", "Only a few kinds of bond are examined in naming a mode's motion, so it may also stretch others.", "Stability away from Γ wasn't calculated.", "The values leave out spin–orbit coupling.", "The remaining notes are on the crystal's structure and ground state.", "In an intermetallic compound, boride, carbide or silicide of a transition metal, the gap in r²SCAN can be too wide as well as too narrow.", "With spin–orbit coupling a gap in r²SCAN is usually too narrow, so it needn't be nearer the real one than the gap without."], "caution": "Some of these results are doubtful; see the notes after them.", "values": {"lines_allowed_by_symmetry": 2, "strongest_line_cm-1": 211, "strongest_line_percent_of_area": 96, "strongest_line_efficiency_1e-9_per_cm_per_sr": 6000, "total_efficiency_1e-9_per_cm_per_sr": 6300, "lines": [{"frequency_cm-1": 174, "symmetry": "T2", "area_percent_of_strongest": 4, "kinetic_energy_and_motion": "Ge 71%, Pt 29%; stretches Pt–Ge"}, {"frequency_cm-1": 211, "symmetry": "T2", "area_percent_of_strongest": 100, "kinetic_energy_and_motion": "Zr 75%, Pt 17%"}], "optical_modes_by_where_symmetry_allows_them": {"Raman and infrared": "2T2"}, "mean_electronic_permittivity": 15.84}, "structure": {"cell": {"a": 6.17}, "sites": [["Zr", "4a", 0, 0, 0], ["Pt", "4c", 0.25, 0.25, 0.25], ["Ge", "4b", 0.5, 0.5, 0.5]], "relaxed_in": "r²SCAN", "starting_structure": "a calculated one from the Alexandria database"}, "ground_state": {"method": "r²SCAN", "program": "dft", "energy_above_hull_meV_per_atom": 0, "magnetic_order": "none"}, "notes_on_the_results": {"notes": ["With a least direct gap of only 2.15 eV in r²SCAN, the Raman strengths are rough, and in our test a gap of 1.2 eV gave ZnO the wrong strongest line. They grow fast as a gap narrows, so any error in the gap shows in them, and a laser of 2.33 eV that is near the real gap, or above it, gives other strengths, by resonance.", "Polar modes are given at their transverse frequencies, with only the Raman area that is scattered within about 15 cm⁻¹ of those. Their longitudinal and oblique waves scatter at other frequencies, up to 225 cm⁻¹, and are left out of the lines, the total and the shares."]}, "run_times": {"this_property": ["r²SCAN DFPT Γ-point phonons, permittivity and Born charges with their ground state (3 atoms, 6×6×6 k-mesh, further k-points of its own for the field's response): 23 s on 4 vCPUs (Intel Xeon).", "r²SCAN DFPT Raman tensors and χ⁽²⁾ with their ground state (3 atoms, 6×6×6 k-mesh, 9×9×9 k-mesh for the density and further k-points of its own for the field's response): 19 s on 16 vCPUs (Intel Xeon).", "Together these used 6.6 vCPU-minutes."]}}